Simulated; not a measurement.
{"material": "amorphous SiO₂/largely crystalline HfO₂ with an oxide layer of 75% Ti and 25% Ta", "family": "dipole layers between amorphous silica and largely crystalline hafnia", "design": {"dopant": "Ti", "codopant": "Ta", "share": 25}, "added_cations_1e14_per_cm2": {"Ta": 1.81, "Ti": 5.44}, "method": "Learned potentials made this structure. NEP89 quenched the two films, and PET-MAD relaxed them, and then, with every mass set to 25 u, melted the middle of the stack at 5000 K, held it at 3200 K for 4.5 ps, cooled it to 1400 K in 9 ps and then to 100 K, and relaxed it. r²SCAN at 500 eV (PAW, Γ point, dipole correction) then relaxed it for up to 12 steps, towards 0.12 eV/Å. Atoms tagged 0 stayed where the potentials put them, and those tagged 2 moved as one body. The undoped stacks' and crystalline oxides' values were calculated beforehand in the DFT code, with the same PAW files. A threshold shift is the vacuum step of a blank, which is the same stack with a layer of HfO₂, less this stack's.", "check_against_measurements": "This method missed its check: for six elements, differences between mean shifts were 0.32 V off, where 0.25 was allowed and predicting no change gives 0.44. That supports a large change's direction, and not its size. The other quantities are unchecked. Measured with Ti alone, in other stacks: about +0.25 V for 1 nm of its oxide (Maeng et al., Applied Physics Letters 96, 082905, 2010).", "limits": "There is no silicon channel, gate metal or fixed charge, and the layer was put at the interface by hand. The potentials have no explicit long-range electrostatics. PET-MAD's energies favour large dipoles more than r²SCAN's do, so it probably exaggerates differences between layers. The slab's free faces can set its gap. The melt's height is fixed by an assumed volume for each oxide, which the added thickness mostly repeats.", "note": "This is one small glass. Its step scatters from glass to glass by 0.6 to 1.2 V, depending on the layer, so only the mean of many is a prediction. A state's shares are as the DFT code divides it among the atoms, and another division would give other shares.", "zero_of_the_shifts": "The blank only adds HfO₂ to HfO₂, which should shift nothing, yet its vacuum step lies 0.26 ± 0.05 V from that of the stack with no layer, for an unknown cause. So the zero of these shifts is unsure by about that much, and those from the blank were mostly more negative than the measured ones.", "threshold_shift_of_all_cells_V": {"mean": -0.002, "standard_error": 0.066, "cells": 128, "mean_from_the_stack_with_no_layer": 0.263}, "r2SCAN": {"vacuum_step_hafnia_less_silica_eV": 0.243, "slab_gap_eV": 3.031, "highest_filled_state_shares": {"Si": 0.0, "O": 0.94, "Hf": 0.04, "Ta": 0.01, "Ti": 0.01}, "lowest_empty_state_shares": {"Si": 0.01, "O": 0.18, "Hf": 0.0, "Ta": 0.03, "Ti": 0.78}, "threshold_shift_V": -0.64, "largest_force_left_eV_per_angstrom": 0.1, "dopants": {"Ta": {"effective_coordination_number": 4.24, "oxygen_bond_angstrom": 1.9, "share_of_its_oxygens_on_Si": 0.3, "share_of_its_oxygens_on_Hf": 0.6}, "Ti": {"effective_coordination_number": 4.34, "oxygen_bond_angstrom": 1.868, "share_of_its_oxygens_on_Si": 0.55, "share_of_its_oxygens_on_Hf": 0.32}}, "Si_O_Si_bridges": 37, "oxygens_on_one_Si": 22, "O_O_bonds": 0}, "structure_from_the_learned_potentials": {"cell_angstrom": [10.5, 10.5, 30.0], "elements": "Si O O Si Si Si Si O O Si Si O Si O O O O O O Si O O Si O O O O Si O Si O Si O O O O O O Si O O O Si O Si O Si Si O Si O Si Si O O Si O O O O O O O Si O Si O O O O O O O O O O Hf O O O O O O Hf Hf O Hf Hf Hf Hf O Hf O O Hf Hf Hf O O O O O O Hf Hf O O O O O O O Hf O O Hf O O O O O Hf O Hf O O O O O O O Hf O Hf O Hf Hf O O O Hf O Hf Hf O O O O O O O O O Ta O Ti Ti Ti Ta Ti O O O O O Ti Ti O O", "tags": "1110011111001010100011011001101010001010101110000111001010011011011101011112112112111111121112112111212211211121221112212111221212211211211122111111111111111111111111111", "positions_angstrom": [[10.499, 8.795, 13.592], [3.689, 5.647, 9.739], [3.048, 5.791, 13.493], [3.596, 3.694, 6.595], [5.059, 10.08, 8.415], [7.743, 0.102, 12.35], [1.489, 6.076, 13.347], [1.949, 8.282, 10.403], [1.21, 1.516, 11.338], [3.411, 8.945, 10.846], [6.963, 6.134, 8.183], [6.933, 4.547, 8.473], [10.409, 0.496, 11.238], [4.485, 0.013, 5.205], [5.252, 9.886, 14.313], [4.47, 0.942, 7.719], [3.263, 9.748, 12.214], [0.477, 1.61, 7.862], [4.698, 9.013, 7.268], [1.615, 8.083, 7.054], [1.136, 7.696, 13.143], [10.419, 6.078, 9.264], [4.222, 6.594, 6.548], [8.853, 3.077, 13.263], [8.162, 3.713, 10.679], [10.227, 4.294, 7.204], [6.672, 10.283, 8.582], [3.374, 7.547, 16.43], [6.284, 0.718, 11.954], [5.058, 1.201, 6.202], [7.492, 9.027, 12.022], [3.952, 9.093, 5.804], [10.315, 10.427, 9.728], [4.401, 7.62, 5.268], [2.312, 8.982, 5.845], [0.42, 6.954, 6.982], [2.074, 2.928, 13.38], [8.428, 6.353, 7.48], [3.032, 4.173, 9.407], [5.656, 6.439, 7.291], [4.444, 7.748, 11.07], [4.059, 3.789, 8.143], [2.452, 2.436, 11.916], [3.058, 3.478, 10.85], [7.237, 3.265, 9.428], [4.502, 2.638, 5.751], [7.608, 0.792, 7.683], [0.862, 3.185, 7.679], [8.03, 2.126, 8.554], [4.97, 6.341, 10.516], [4.356, 6.82, 15.345], [7.881, 3.905, 12.294], [9.959, 5.845, 7.721], [2.048, 3.235, 6.579], [9.443, 7.507, 11.385], [10.395, 0.1, 8.116], [6.378, 6.672, 9.667], [1.39, 3.783, 9.106], [3.802, 5.15, 5.947], [4.142, 9.865, 9.716], [1.607, 4.141, 16.42], [8.996, 0.065, 7.254], [4.999, 0.977, 18.581], [5.605, 2.134, 11.612], [0.916, 9.347, 7.855], [5.469, 2.954, 15.335], [5.853, 2.593, 10.061], [5.259, 5.53, 11.886], [6.688, 1.162, 6.367], [6.816, 2.029, 15.284], [2.917, 7.122, 7.463], [10.496, 9.444, 15.087], [3.508, 7.683, 21.245], [4.078, 2.525, 20.655], [6.394, 4.879, 18.874], [6.853, 0.312, 24.795], [8.94, 1.931, 14.906], [9.087, 7.972, 13.94], [8.783, 6.089, 23.155], [6.247, 7.227, 13.791], [4.224, 2.087, 14.757], [10.047, 4.048, 22.414], [9.174, 3.832, 15.888], [6.65, 1.118, 17.217], [6.09, 6.734, 19.819], [6.687, 8.448, 20.923], [4.916, 3.425, 18.965], [9.596, 7.032, 18.765], [0.302, 2.418, 21.396], [5.38, 5.889, 23.664], [1.296, 3.959, 20.241], [5.665, 2.448, 22.004], [8.585, 0.389, 16.584], [3.693, 9.48, 23.623], [5.77, 9.968, 20.019], [10.437, 5.967, 21.726], [7.719, 7.667, 22.449], [6.552, 2.758, 20.176], [8.852, 0.922, 11.437], [9.764, 10.079, 20.092], [6.765, 4.89, 24.639], [2.303, 9.539, 18.465], [0.485, 7.59, 22.919], [5.613, 9.931, 23.604], [2.855, 0.984, 18.962], [9.326, 7.654, 20.98], [7.527, 2.755, 22.705], [6.319, 6.121, 21.806], [9.84, 8.998, 17.765], [3.809, 5.059, 19.772], [2.105, 2.552, 22.54], [2.974, 3.034, 18.374], [2.857, 0.624, 22.367], [6.178, 7.96, 23.775], [0.473, 5.513, 14.414], [2.865, 7.885, 19.404], [0.036, 5.305, 17.99], [6.498, 0.344, 21.988], [4.739, 4.176, 22.642], [3.885, 10.392, 20.709], [3.626, 6.62, 24.167], [2.957, 4.154, 21.558], [7.157, 8.733, 16.137], [1.446, 10.098, 16.468], [8.661, 9.346, 23.066], [10.005, 0.88, 22.51], [5.391, 2.975, 16.986], [9.018, 2.476, 24.744], [7.331, 10.452, 18.804], [1.954, 5.715, 22.132], [4.573, 1.366, 23.191], [1.958, 4.77, 18.454], [9.429, 2.215, 19.889], [8.295, 1.005, 23.625], [2.432, 0.131, 14.598], [10.262, 9.354, 21.892], [8.419, 4.132, 23.84], [0.384, 1.582, 15.341], [1.628, 1.064, 20.577], [9.133, 5.28, 20.11], [2.576, 7.748, 22.922], [1.572, 9.679, 22.671], [8.1, 3.744, 19.371], [2.148, 2.45, 15.374], [2.754, 1.077, 16.84], [4.935, 8.245, 19.135], [3.07, 6.572, 17.749], [1.95, 8.14, 16.041], [1.079, 6.937, 19.741], [6.369, 3.231, 12.517], [7.653, 7.18, 18.777], [5.451, 4.432, 14.71], [0.544, 0.885, 17.967], [9.328, 0.573, 18.596], [1.107, 5.583, 11.807], [5.632, 8.407, 15.263], [4.885, 5.816, 13.686], [10.293, 5.118, 16.082], [0.542, 7.011, 10.753], [3.871, 0.29, 13.619], [0.133, 9.865, 12.397], [4.409, 8.795, 16.643], [4.025, 1.728, 12.088], [9.349, 6.889, 16.505], [7.997, 2.372, 17.89], [7.886, 7.363, 12.682], [8.984, 8.667, 16.123], [8.288, 0.318, 13.843], [7.948, 5.504, 12.572]]}, "structure_after_r2SCAN": {"cell_angstrom": [10.5, 10.5, 30.0], "elements": "Si O O Si Si Si Si O O Si Si O Si O O O O O O Si O O Si O O O O Si O Si O Si O O O O O O Si O O O Si O Si O Si Si O Si O Si Si O O Si O O O O O O O Si O Si O O O O O O O O O O Hf O O O O O O Hf Hf O Hf Hf Hf Hf O Hf O O Hf Hf Hf O O O O O O Hf Hf O O O O O O O Hf O O Hf O O O O O Hf O Hf O O O O O O O Hf O Hf O Hf Hf O O O Hf O Hf Hf O O O O O O O O O Ta O Ti Ti Ti Ta Ti O O O O O Ti Ti O O", "tags": "1110011111001010100011011001101010001010101110000111001010011011011101011112112112111111121112112111212211211121221112212111221212211211211122111111111111111111111111111", "positions_angstrom": [[10.726, 8.787, 13.615], [3.709, 5.648, 9.756], [3.221, 5.679, 13.444], [3.596, 3.694, 6.595], [5.059, 10.08, 8.415], [7.903, 0.116, 12.394], [1.676, 6.063, 13.342], [2.043, 8.322, 10.447], [1.363, 1.47, 11.338], [3.505, 8.952, 10.917], [6.963, 6.134, 8.183], [6.933, 4.547, 8.473], [10.546, 0.475, 11.251], [4.485, 0.013, 5.205], [5.491, 9.966, 14.371], [4.47, 0.942, 7.719], [3.445, 9.776, 12.279], [0.477, 1.61, 7.862], [4.698, 9.013, 7.268], [1.615, 8.083, 7.054], [1.382, 7.697, 13.209], [10.442, 6.074, 9.254], [4.222, 6.594, 6.548], [9.062, 3.08, 13.227], [8.262, 3.735, 10.652], [10.227, 4.294, 7.204], [6.672, 10.283, 8.582], [3.627, 7.601, 16.395], [6.436, 0.729, 11.996], [5.058, 1.201, 6.202], [7.687, 9.041, 12.057], [3.952, 9.093, 5.804], [10.382, 10.433, 9.731], [4.401, 7.62, 5.268], [2.312, 8.982, 5.845], [0.42, 6.954, 6.982], [2.213, 2.897, 13.394], [8.428, 6.353, 7.48], [3.045, 4.17, 9.413], [5.656, 6.439, 7.291], [4.498, 7.715, 11.136], [4.059, 3.789, 8.143], [2.582, 2.409, 11.931], [3.115, 3.443, 10.827], [7.286, 3.285, 9.441], [4.502, 2.638, 5.751], [7.608, 0.792, 7.683], [0.862, 3.185, 7.679], [8.03, 2.126, 8.554], [5.021, 6.332, 10.516], [4.472, 6.981, 15.148], [8.063, 3.91, 12.29], [9.959, 5.845, 7.721], [2.048, 3.235, 6.579], [9.628, 7.53, 11.4], [10.395, 0.1, 8.116], [6.396, 6.712, 9.637], [1.39, 3.783, 9.106], [3.802, 5.15, 5.947], [4.194, 9.841, 9.737], [1.789, 4.208, 16.476], [8.996, 0.065, 7.254], [5.312, 1.124, 18.617], [5.76, 2.15, 11.664], [0.916, 9.347, 7.855], [5.699, 3.075, 15.377], [5.927, 2.615, 10.108], [5.414, 5.492, 11.831], [6.688, 1.162, 6.367], [7.047, 2.149, 15.308], [2.917, 7.122, 7.463], [10.748, 9.475, 15.094], [3.681, 7.983, 21.212], [4.445, 2.777, 20.7], [6.746, 5.115, 18.855], [7.213, 0.538, 24.852], [9.171, 1.952, 14.909], [9.323, 7.959, 13.954], [9.143, 6.314, 23.212], [6.444, 7.247, 13.746], [4.444, 2.211, 14.812], [10.407, 4.274, 22.471], [9.379, 3.863, 15.842], [6.946, 1.32, 17.274], [6.496, 6.928, 19.853], [7.083, 8.658, 20.955], [5.232, 3.705, 19.014], [9.945, 7.132, 18.788], [0.659, 2.637, 21.461], [5.741, 6.115, 23.722], [1.629, 4.154, 20.327], [6.026, 2.676, 22.044], [8.799, 0.531, 16.605], [4.053, 9.706, 23.68], [6.107, 10.156, 20.088], [10.787, 6.178, 21.823], [8.08, 7.893, 22.506], [6.908, 3.054, 20.211], [9.004, 0.929, 11.474], [10.053, 10.325, 20.169], [7.125, 5.116, 24.696], [2.629, 9.697, 18.566], [0.845, 7.815, 22.976], [5.973, 10.157, 23.662], [3.208, 1.169, 19.014], [9.765, 7.877, 21.009], [7.887, 2.981, 22.762], [6.663, 6.354, 21.854], [10.178, 9.124, 17.762], [4.141, 5.308, 19.833], [2.465, 2.778, 22.597], [3.289, 3.232, 18.44], [3.217, 0.849, 22.424], [6.539, 8.185, 23.832], [0.686, 5.509, 14.441], [3.232, 7.98, 19.326], [0.093, 5.17, 18.09], [6.858, 0.57, 22.045], [5.099, 4.401, 22.699], [4.278, 10.662, 20.796], [3.987, 6.846, 24.224], [3.32, 4.38, 21.616], [7.47, 8.663, 16.069], [1.625, 10.224, 16.56], [9.022, 9.572, 23.123], [10.366, 1.106, 22.567], [5.672, 3.154, 17.026], [9.378, 2.702, 24.801], [7.642, 10.622, 18.842], [2.314, 5.94, 22.189], [4.934, 1.592, 23.248], [2.149, 4.916, 18.502], [9.752, 2.458, 19.951], [8.655, 1.23, 23.682], [2.686, 0.206, 14.678], [10.63, 9.587, 21.956], [8.779, 4.357, 23.897], [0.623, 1.603, 15.382], [1.982, 1.289, 20.618], [9.408, 5.524, 20.254], [2.937, 7.973, 22.98], [1.932, 9.904, 22.728], [8.477, 4.004, 19.365], [2.362, 2.533, 15.416], [2.961, 1.212, 16.899], [5.284, 8.397, 19.21], [3.407, 6.571, 17.668], [2.22, 8.294, 16.168], [1.474, 6.9, 19.538], [6.553, 3.239, 12.553], [8.031, 7.405, 18.785], [5.684, 4.548, 14.723], [0.763, 1.031, 18.002], [9.581, 0.825, 18.706], [1.231, 5.597, 11.806], [5.899, 8.448, 15.243], [5.06, 5.849, 13.634], [10.507, 5.119, 16.123], [0.674, 6.99, 10.715], [4.086, 0.346, 13.671], [0.305, 9.847, 12.404], [4.766, 8.734, 16.706], [4.183, 1.774, 12.128], [9.749, 6.952, 16.575], [8.302, 2.542, 17.956], [8.081, 7.372, 12.722], [9.287, 8.715, 16.177], [8.453, 0.343, 13.881], [8.144, 5.509, 12.572]]}, "run_times": ["melt and quench of 2 cells with the learned potential PET-MAD, 64 runs (169 atoms): 2,321 to 8,262 s each on 4 vCPUs (AMD EPYC, Intel Xeon).", "r²SCAN relaxation, 128 runs (169 atoms): 108 to 1,834 s each on 16 vCPUs (AMD EPYC, Intel Xeon).", "HSE06 single point, 4 runs (169 atoms): 456 to 996 s each on 16 vCPUs (AMD EPYC, Intel Xeon)."]}